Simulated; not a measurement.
{"material": "amorphous SiO₂/largely crystalline HfO₂ with an oxide layer of 75% Y and 25% Gd", "family": "dipole layers between amorphous silica and largely crystalline hafnia", "design": {"dopant": "Y", "codopant": "Gd", "share": 25}, "added_cations_1e14_per_cm2": {"Gd": 1.81, "Y": 5.44}, "method": "Learned potentials made this structure. NEP89 quenched the two films, and PET-MAD relaxed them, and then, with every mass set to 25 u, melted the middle of the stack at 5000 K, held it at 3200 K for 4.5 ps, cooled it to 1400 K in 9 ps and then to 100 K, and relaxed it. r²SCAN in VASP at 420 eV (PAW, Γ point, dipole correction) then relaxed it for up to 12 steps, towards 0.12 eV/Å. Atoms tagged 0 stayed where the potentials put them, and those tagged 2 moved as one body. A threshold shift is the vacuum step of a blank, which is the same stack with a layer of HfO₂, less this stack's. The learned potential is poor for open 4f shells, so it melted Y in place of Gd, and only the DFT relaxation tells the two apart. There Gd is trivalent, with its 4f electrons held in the core, so their levels are left out of the gap. Our DFT code has no PAW file of Eu, Gd or Yb with 4f in the core, so VASP calculated these cells. The undoped ones are our DFT code's.", "check_against_measurements": "This method missed its check: for six elements, differences between mean shifts were 0.32 V off, where 0.25 was allowed and predicting no change gives 0.44. That supports a large change's direction, and not its size. The other quantities are unchecked. Measured with Gd alone, in other stacks: about −0.35 V from a cap of unknown dose, though +0.11 V without the gate's silicon overlayer (Caraveo-Frescas et al., Applied Physics Letters, 2012). Measured with Y alone, in other stacks: −0.14 V for 0.1 nm of its oxide, and −0.22 V for 0.7 nm (Zheng et al., IEEE Transactions on Electron Devices, 2022).", "limits": "There is no silicon channel, gate metal or fixed charge, and the layer was put at the interface by hand. The potentials have no explicit long-range electrostatics. PET-MAD's energies favour large dipoles more than r²SCAN's do, so it probably exaggerates differences between layers. The slab's free faces can set its gap. The melt's height is fixed by an assumed volume for each oxide, which the added thickness mostly repeats.", "note": "This is one small glass. Its step scatters from glass to glass by 0.6 to 1.2 V, depending on the layer, so only the mean of many is a prediction. A state's shares are of its weight inside VASP's PAW spheres, and another division would give other shares.", "zero_of_the_shifts": "The blank only adds HfO₂ to HfO₂, which should shift nothing, yet its vacuum step lies 0.26 ± 0.05 V from that of the stack with no layer, for an unknown cause. So the zero of these shifts is unsure by about that much, and those from the blank were mostly more negative than the measured ones.", "threshold_shift_of_all_cells_V": {"mean": -0.417, "standard_error": 0.066, "cells": 128, "mean_from_the_stack_with_no_layer": -0.152}, "r2SCAN": {"vacuum_step_hafnia_less_silica_eV": -1.791, "slab_gap_eV": 3.954, "highest_filled_state_shares": {"Si": 0.0, "O": 0.91, "Hf": 0.02, "Y": 0.05, "Gd": 0.02}, "lowest_empty_state_shares": {"Si": 0.0, "O": 0.15, "Hf": 0.84, "Y": 0.0, "Gd": 0.0}, "threshold_shift_V": -0.292, "largest_force_left_eV_per_angstrom": 0.213, "dopants": {"Gd": {"effective_coordination_number": 5.53, "oxygen_bond_angstrom": 2.343, "share_of_its_oxygens_on_Si": 0.45, "share_of_its_oxygens_on_Hf": 0.55}, "Y": {"effective_coordination_number": 5.19, "oxygen_bond_angstrom": 2.266, "share_of_its_oxygens_on_Si": 0.41, "share_of_its_oxygens_on_Hf": 0.63}}, "Si_O_Si_bridges": 42, "oxygens_on_one_Si": 12, "O_O_bonds": 0}, "structure_from_the_learned_potentials": {"cell_angstrom": [10.5, 10.5, 29.0], "elements": "Si Si Si O O Si O Si O O O O O Si O Si O Si O O O Si O O Si O O O O O Si Si Si O Si Si O Si O O O O Si O Si O O O O O Si Si O O O Si Si O O O Si O O Si O O O O O O O O Hf O O O Hf O O O O O O O O O O O Hf Hf O O O O Hf O Hf Hf Hf Hf Hf O O O O Hf O Hf O Hf Hf O O O O Hf O O Hf O Hf Hf Hf O O Hf Hf O Hf Hf O O O O Hf O O O O O O O O O O O O O O Y Y O Y O O O Gd O Y Y O Y O Gd", "tags": "10000010011110101010001000001111110011000001101000111111111011110110100012221221221222211111122111212121121212221121112221122111221221211122122111111111111111111111", "positions_angstrom": [[4.151, 6.358, 11.867], [4.351, 6.326, 8.736], [2.448, 8.462, 7.887], [2.838, 4.144, 6.047], [7.627, 9.33, 5.189], [5.653, 1.527, 7.637], [5.103, 0.799, 8.949], [7.677, 0.293, 5.884], [6.146, 0.677, 6.317], [8.037, 1.233, 11.971], [8.262, 7.437, 12.511], [4.025, 6.326, 10.291], [3.707, 7.803, 12.468], [7.079, 5.138, 5.99], [8.099, 9.38, 10.722], [1.261, 4.443, 6.297], [2.563, 3.712, 9.908], [0.442, 7.311, 6.238], [4.207, 9.684, 10.806], [1.574, 8.473, 6.504], [0.241, 3.421, 5.496], [9.214, 2.897, 5.812], [0.518, 5.288, 13.085], [8.537, 1.519, 5.153], [8.112, 7.9, 5.82], [5.745, 7.101, 8.578], [7.882, 7.853, 7.44], [10.353, 6.924, 7.689], [0.06, 4.056, 10.61], [10.305, 10.491, 11.745], [0.42, 7.264, 9.229], [8.894, 0.278, 10.981], [8.293, 2.408, 13.034], [1.356, 6.068, 9.752], [7.291, 6.694, 8.43], [4.309, 4.074, 6.726], [5.583, 6.038, 12.55], [8.491, 7.808, 10.968], [3.362, 9.729, 8.235], [4.557, 2.524, 7.038], [8.149, 4.062, 5.428], [8.451, 0.153, 7.302], [8.473, 1.536, 8.17], [10.023, 7.652, 10.496], [3.783, 0.108, 9.548], [7.405, 5.312, 7.581], [1.389, 8.535, 9.098], [3.285, 7.091, 7.802], [7.002, 2.208, 8.24], [9.685, 7.836, 5.385], [3.759, 9.453, 12.35], [0.444, 3.893, 12.203], [7.807, 6.738, 9.943], [4.285, 2.617, 11.746], [7.28, 3.596, 12.97], [0.712, 10.128, 13.04], [7.448, 2.252, 15.844], [9.09, 1.12, 9.612], [2.257, 9.99, 12.575], [4.376, 4.826, 8.16], [2.87, 2.563, 11.029], [3.188, 5.254, 12.546], [9.832, 3.004, 13.046], [1.219, 4.489, 9.507], [0.984, 4.418, 7.917], [2.715, 1.184, 10.134], [7.622, 7.059, 15.245], [9.368, 2.627, 7.41], [0.682, 0.688, 14.279], [7.318, 6.586, 5.255], [1.026, 5.926, 5.659], [5.529, 4.662, 5.8], [9.983, 7.523, 18.522], [3.747, 6.258, 22.024], [6.234, 1.012, 23.783], [3.747, 9.758, 22.026], [1.191, 5.24, 17.135], [6.277, 6.259, 21.827], [1.03, 6.254, 21.848], [9.86, 4.328, 20.116], [6.234, 4.51, 23.781], [3.435, 1.004, 23.844], [8.472, 3.423, 16.344], [8.674, 8.006, 23.847], [0.989, 4.505, 23.804], [6.234, 8.015, 23.777], [9.004, 2.751, 22.032], [1.322, 6.825, 15.72], [8.877, 0.509, 18.213], [5.742, 9.787, 19.68], [0.399, 3.436, 17.727], [0.944, 6.216, 18.961], [5.897, 9.034, 15.985], [6.276, 9.765, 21.823], [2.286, 6.255, 23.427], [8.31, 1.694, 14.542], [2.656, 6.022, 19.949], [2.56, 5.634, 14.424], [10.122, 1.003, 22.327], [0.477, 2.667, 19.63], [7.527, 9.756, 23.411], [2.959, 9.836, 16.014], [1.031, 9.756, 21.846], [4.23, 2.575, 17.712], [2.183, 3.921, 19.781], [2.286, 2.754, 23.427], [5.673, 6.814, 17.728], [10.119, 4.503, 22.329], [7.451, 9.613, 18.77], [7.527, 6.256, 23.414], [2.286, 9.756, 23.428], [9.003, 9.754, 22.03], [10.31, 8.37, 20.248], [10.291, 0.681, 19.986], [6.279, 2.754, 21.824], [3.725, 2.577, 19.586], [8.83, 2.348, 18.86], [1.434, 4.178, 15.413], [7.527, 2.752, 23.413], [3.434, 8.005, 23.843], [4.865, 4.508, 22.308], [6.273, 6.152, 19.598], [8.766, 4.293, 18.283], [1.031, 2.75, 21.845], [3.75, 2.757, 22.028], [7.254, 7.976, 16.943], [1.508, 9.679, 19.818], [4.032, 6.969, 15.11], [4.864, 8.009, 22.305], [4.866, 1.008, 22.307], [4.99, 1.092, 20.23], [0.99, 8.007, 23.804], [8.673, 4.502, 23.845], [4.625, 4.815, 20.101], [10.12, 8.006, 22.329], [6.789, 4.488, 18.461], [8.073, 6.828, 18.949], [9.708, 5.802, 17.181], [0.99, 1.007, 23.804], [8.676, 1.002, 23.846], [2.24, 1.216, 19.548], [9.004, 6.255, 22.035], [3.433, 4.507, 23.842], [7.302, 1.039, 16.914], [2.704, 8.03, 19.959], [1.069, 8.919, 18.035], [1.713, 2.854, 12.19], [4.562, 9.813, 18.139], [3.996, 4.375, 15.002], [5.189, 3.831, 13.223], [3.688, 7.982, 17.028], [10.291, 0.803, 16.87], [0.809, 9.55, 15.919], [9.18, 8.726, 17.022], [3.148, 5.749, 17.829], [5.311, 7.894, 20.202], [4.758, 0.496, 16.287], [4.866, 9.829, 13.451], [9.613, 6.849, 14.07], [4.986, 4.458, 16.913], [0.201, 8.746, 13.807], [0.012, 2.462, 15.43], [5.944, 2.692, 15.458], [5.775, 7.84, 14.001]]}, "structure_after_r2SCAN": {"cell_angstrom": [10.5, 10.5, 29.0], "elements": "Si Si Si O O Si O Si O O O O O Si O Si O Si O O O Si O O Si O O O O O Si Si Si O Si Si O Si O O O O Si O Si O O O O O Si Si O O O Si Si O O O Si O O Si O O O O O O O O Hf O O O Hf O O O O O O O O O O O Hf Hf O O O O Hf O Hf Hf Hf Hf Hf O O O O Hf O Hf O Hf Hf O O O O Hf O O Hf O Hf Hf Hf O O Hf Hf O Hf Hf O O O O Hf O O O O O O O O O O O O O O Y Y O Y O O O Gd O Y Y O Y O Gd", "tags": "10000010011110101010001000001111110011000001101000111111111011110110100012221221221222211111122111212121121212221121112221122111221221211122122111111111111111111111", "positions_angstrom": [[4.023, 6.203, 11.826], [4.351, 6.326, 8.736], [2.448, 8.462, 7.887], [2.838, 4.144, 6.047], [7.627, 9.33, 5.189], [5.653, 1.527, 7.637], [5.101, 0.796, 8.952], [7.677, 0.293, 5.884], [6.146, 0.677, 6.317], [7.819, 1.103, 11.804], [8.084, 7.37, 12.447], [3.947, 6.284, 10.257], [3.8, 7.718, 12.38], [7.079, 5.138, 5.99], [7.946, 9.283, 10.579], [1.261, 4.443, 6.297], [2.515, 3.679, 9.904], [0.442, 7.311, 6.238], [4.201, 9.736, 10.862], [1.574, 8.473, 6.504], [0.241, 3.421, 5.496], [9.214, 2.897, 5.812], [0.316, 5.001, 13.042], [8.537, 1.519, 5.153], [8.112, 7.9, 5.82], [5.745, 7.101, 8.578], [7.882, 7.853, 7.44], [10.353, 6.924, 7.689], [-0.014, 3.882, 10.543], [10.099, 10.288, 11.734], [0.391, 7.246, 9.243], [8.762, 0.159, 10.888], [8.181, 2.176, 12.938], [1.226, 6.007, 9.83], [7.291, 6.694, 8.43], [4.309, 4.074, 6.726], [5.43, 5.759, 12.495], [8.406, 7.752, 10.92], [3.362, 9.729, 8.235], [4.557, 2.524, 7.038], [8.149, 4.062, 5.428], [8.451, 0.153, 7.302], [8.473, 1.536, 8.17], [9.957, 7.679, 10.479], [3.786, 0.094, 9.549], [7.405, 5.312, 7.581], [1.408, 8.484, 9.12], [3.285, 7.091, 7.802], [7.002, 2.208, 8.24], [9.685, 7.836, 5.385], [3.65, 9.358, 12.345], [0.315, 3.63, 12.134], [7.81, 6.611, 9.93], [4.231, 2.495, 11.659], [7.259, 3.441, 13.003], [0.547, 9.798, 12.95], [7.26, 1.812, 15.679], [9.098, 1.06, 9.59], [2.077, 9.697, 12.433], [4.376, 4.826, 8.16], [2.803, 2.479, 10.966], [2.939, 5.188, 12.428], [9.748, 2.652, 12.922], [1.159, 4.436, 9.509], [0.984, 4.418, 7.917], [2.634, 1.124, 10.053], [7.453, 6.702, 15.142], [9.368, 2.627, 7.41], [0.532, 0.299, 14.229], [7.318, 6.586, 5.255], [1.026, 5.926, 5.659], [5.529, 4.662, 5.8], [9.758, 6.971, 18.342], [3.485, 5.639, 21.816], [5.972, 0.392, 23.575], [3.485, 9.138, 21.818], [0.981, 4.729, 17.002], [6.015, 5.639, 21.618], [0.768, 5.635, 21.64], [9.634, 3.74, 19.956], [5.971, 3.89, 23.573], [3.173, 0.385, 23.636], [8.295, 2.949, 16.223], [8.412, 7.386, 23.639], [0.727, 3.885, 23.596], [5.972, 7.395, 23.568], [8.742, 2.132, 21.824], [1.165, 6.388, 15.681], [8.593, -0.057, 18.025], [5.374, 9.191, 19.485], [0.197, 2.92, 17.567], [0.708, 5.663, 18.82], [5.654, 8.559, 15.944], [6.014, 9.146, 21.614], [2.024, 5.636, 23.219], [8.146, 1.32, 14.364], [2.4, 5.444, 19.795], [2.356, 5.264, 14.325], [9.859, 0.383, 22.119], [0.226, 2.062, 19.438], [7.265, 9.137, 23.203], [2.668, 9.315, 15.826], [0.769, 9.137, 21.638], [3.946, 2.022, 17.538], [1.932, 3.343, 19.62], [2.024, 2.134, 23.219], [5.433, 6.25, 17.557], [9.856, 3.883, 22.121], [7.06, 9.103, 18.534], [7.265, 5.636, 23.206], [2.024, 9.136, 23.22], [8.741, 9.134, 21.822], [10.052, 7.785, 20.064], [10.013, 0.079, 19.811], [6.016, 2.135, 21.616], [3.454, 2.004, 19.411], [8.64, 1.796, 18.666], [1.247, 3.733, 15.271], [7.264, 2.133, 23.205], [3.172, 7.386, 23.635], [4.603, 3.888, 22.1], [6.034, 5.578, 19.418], [8.562, 3.744, 18.135], [0.769, 2.13, 21.637], [3.487, 2.137, 21.82], [6.994, 7.486, 16.895], [1.256, 9.103, 19.641], [3.808, 6.62, 14.906], [4.602, 7.39, 22.097], [4.604, 0.388, 22.099], [4.682, 0.494, 20.047], [0.728, 7.387, 23.596], [8.411, 3.883, 23.637], [4.398, 4.19, 19.906], [9.858, 7.386, 22.121], [6.596, 3.943, 18.308], [7.808, 6.338, 18.78], [9.496, 5.277, 17.048], [0.728, 0.388, 23.596], [8.414, 0.382, 23.638], [1.956, 0.649, 19.37], [8.742, 5.635, 21.827], [3.171, 3.887, 23.634], [7.12, 0.55, 16.685], [2.425, 7.448, 19.858], [0.88, 8.312, 17.872], [1.648, 2.684, 12.138], [4.168, 9.243, 17.994], [3.816, 4.028, 14.866], [5.149, 3.606, 13.175], [3.362, 7.455, 16.873], [10.071, 0.306, 16.787], [0.557, 9.09, 15.812], [8.924, 8.283, 16.967], [2.915, 5.192, 17.691], [5.032, 7.281, 20.009], [4.469, -0.015, 16.013], [4.612, 9.753, 13.595], [9.373, 6.514, 13.938], [4.75, 3.91, 16.806], [0.046, 8.378, 13.66], [-0.161, 2.02, 15.372], [5.777, 2.328, 15.306], [5.653, 7.588, 13.912]]}, "run_times": ["melt and quench of 2 cells with the learned potential PET-MAD, 64 runs (164 atoms): 2,762 to 4,802 s each on 4 vCPUs (AMD EPYC, Intel Xeon).", "r²SCAN relaxation in VASP, 128 runs (164 atoms): 996 to 7,577 s each on 16 vCPUs (AMD EPYC, Intel Xeon).", "HSE06 single point in VASP, 4 runs (164 atoms): 1,537 to 2,194 s each on 16 vCPUs (AMD EPYC, Intel Xeon)."]}